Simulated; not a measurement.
{"formula": "LiAcO2", "space_group": "Cmcm", "property": "refractive index and optical absorption", "method": {"name": "r²SCAN by independent particles, moved to HSE06's gap, without excitons, local fields, phonons or spin–orbit coupling", "program": "dft", "known_error": "In our tests on 54 crystals with direct gaps over 1.2 eV, it missed the refractive index measured below the gap by 3% on average, while Abbe numbers were about a quarter too high, and absorption near the edge was often only half the measured."}, "notes": ["Coordinates of k are in the reciprocal axes of the conventional cell.", "The remaining notes are on the crystal's structure and ground state.", "The gap in r²SCAN is typically 20 to 30% too narrow, by our tests."], "values": {"refractive_index_at_long_wavelengths": 1.98, "electronic_permittivity": 3.9, "refractive_index_at_589_nm": 2.01, "refractive_index_at_589_nm_by_polarisation": {"along a": 2.04, "along b": 2.01, "along c": 1.98}, "birefringence_at_long_wavelengths": 0.059, "birefringence_at_589_nm": 0.061, "abbe_number": 43, "onset_of_direct_absorption_at_1_per_μm_eV": 5.17, "onset_above_band_gap_eV": 1.15, "onset_of_direct_absorption_at_10_per_μm_eV": 6.33, "direct_absorption_at_589_nm_per_μm": 0, "efficiency_of_an_ideal_solar_cell_0.5_μm_thick_by_direct_absorption_percent": 0.0}, "structure": {"cell": {"a": 3.53, "b": 11.077, "c": 5.58}, "sites": [["Li", "4c", 0, 0.1105, 0.25], ["Ac", "4c", 0, 0.3763, 0.25], ["O", "4a", 0, 0, 0], ["O", "4c", 0, 0.7092, 0.25]], "relaxed_in": "r²SCAN", "starting_structure": "a calculated one from the Alexandria database"}, "ground_state": {"method": "r²SCAN", "program": "dft", "energy_above_hull_meV_per_atom": 25, "magnetic_order": "none"}, "notes_on_the_results": {"notes": ["Every transition is moved up by 0.87 eV, which makes the least direct gap 4.19 eV, as in HSE06. The band gap in HSE06 is 4.02 eV, and without phonons nothing is absorbed between the two.", "The transition across r²SCAN's least direct gap, at the zone-boundary point k = (0, 1, 0), is weak: its Kane energy 2|p|²/m is 0.01 eV, as a mean over polarisations (0.00 along a, 0.00 along b and 0.03 along c). The first transition at that point whose mean Kane energy is 1 eV or more lies 2.83 eV higher.", "Direct absorption that is under 1 per μm, but can still matter in a thick piece, begins at the least direct gap of 4.19 eV.", "Some polarisation reaches 1 per μm at 5.16 eV, and at 5.41 eV all of them do, a spread of 0.26 eV. By axis, it is first reached at 5.16 eV along a, 5.17 eV along b and 5.41 eV along c.", "Up to 11 eV, the mean ε₂, smoothed by 0.1 eV, has a peak of 7.3 at 8.9 eV.", "Spin–orbit coupling, which is left out, narrows the band gap by 0.11 eV, but hardly changes the least direct one.", "The onsets share the error of HSE06's gap. In our tests on crystals other than halides to which it gave 4 to 6 eV, HSE06 missed 14 measured band gaps by 0.4 eV on average, nearly always too narrow, and 28 edges of absorption by as much, either way."]}, "run_times": {"this_property": ["HSE06 single point (8 atoms, 48 k-points): 8 s on 16 vCPUs (Intel Xeon).", "r²SCAN single point with independent-particle optics, 2 runs (8 atoms, 160 k-points): 29 s (1 k-point for the optics, 38 empty bands) and 8.0 min (49 empty bands, k·p interpolation between the k-points) on 4 vCPUs (Intel Xeon).", "Together these used 36 vCPU-minutes."]}}